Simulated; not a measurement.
{"material": "amorphous SiO₂/largely crystalline HfO₂ with an oxide layer of 75% Ce and 25% Dy", "family": "dipole layers between amorphous silica and largely crystalline hafnia", "design": {"dopant": "Ce", "codopant": "Dy", "share": 25}, "added_cations_1e14_per_cm2": {"Ce": 5.44, "Dy": 1.81}, "method": "Learned potentials made this structure. NEP89 quenched the two films, and PET-MAD relaxed them, and then, with every mass set to 25 u, melted the middle of the stack at 5000 K, held it at 3200 K for 4.5 ps, cooled it to 1400 K in 9 ps and then to 100 K, and relaxed it. r²SCAN in our DFT code at 500 eV (PAW, Γ point, dipole correction) then relaxed it for up to 12 steps, towards 0.12 eV/Å. Atoms tagged 0 stayed where the potentials put them, and those tagged 2 moved as one body. The undoped stacks' and crystalline oxides' values were calculated beforehand in our DFT code, with the same PAW files. A threshold shift is the vacuum step of a blank, which is the same stack with a layer of HfO₂, less this stack's. The learned potential is poor for open 4f shells, so it melted Y in place of Dy, and only the DFT relaxation tells the two apart. There Dy is trivalent, with its 4f electrons held in the core, so their levels are left out of the gap.", "check_against_measurements": "This method missed its check: for six elements, differences between mean shifts were 0.32 V off, where 0.25 was allowed and predicting no change gives 0.44. That supports a large change's direction, and not its size. The other quantities are unchecked. No measured shift was compared for Ce. Measured with Dy alone, in other stacks: about −0.25 V from a 1 nm cap, of which an unknown share reached the interface (Van Elshocht et al., Journal of Vacuum Science and Technology B 27, 209, 2009).", "limits": "There is no silicon channel, gate metal or fixed charge, and the layer was put at the interface by hand. The potentials have no explicit long-range electrostatics. PET-MAD's energies favour large dipoles more than r²SCAN's do, so it probably exaggerates differences between layers. The slab's free faces can set its gap. The melt's height is fixed by an assumed volume for each oxide, which the added thickness mostly repeats.", "note": "This is one small glass. Its step scatters from glass to glass by 0.6 to 1.2 V, depending on the layer, so only the mean of many is a prediction. A state's shares are as our DFT code divides it among the atoms, and another division would give other shares.", "caution": "Some of these results are doubtful; see the notes after them.", "zero_of_the_shifts": "The blank only adds HfO₂ to HfO₂, which should shift nothing, yet its vacuum step lies 0.26 ± 0.05 V from that of the stack with no layer, for an unknown cause. So the zero of these shifts is unsure by about that much, and those from the blank were mostly more negative than the measured ones.", "threshold_shift_of_all_cells_V": {"mean": -0.391, "standard_error": 0.057, "cells": 126, "mean_from_the_stack_with_no_layer": -0.13}, "r2SCAN": {"vacuum_step_hafnia_less_silica_eV": -2.198, "slab_gap_eV": 1.682, "highest_filled_state_shares": {"O": 0.93, "Si": 0.02, "Hf": 0.0, "Ce": 0.04, "Dy": 0.01}, "lowest_empty_state_shares": {"O": 0.04, "Si": 0.0, "Hf": 0.0, "Ce": 0.96, "Dy": 0.0}, "threshold_shift_V": 0.502, "largest_force_left_eV_per_angstrom": 0.066, "dopants": {"Ce": {"effective_coordination_number": 5.17, "oxygen_bond_angstrom": 2.236, "share_of_its_oxygens_on_Si": 0.31, "share_of_its_oxygens_on_Hf": 0.62}, "Dy": {"effective_coordination_number": 5.44, "oxygen_bond_angstrom": 2.262, "share_of_its_oxygens_on_Si": 0.5, "share_of_its_oxygens_on_Hf": 0.5}}, "Si_O_Si_bridges": 42, "oxygens_on_one_Si": 12, "O_O_bonds": 0}, "structure_from_the_learned_potentials": {"cell_angstrom": [10.5, 10.5, 29.0], "elements": "O O O O O Si Si O O O O O O O Si O O Si O O O Si Si Si Si O O Si O O O Si O Si O O O O O O O Si O O O Si O Si O O Si Si O O Si O Si O O Si Si O O O Si O Si O O Si O Si O O O O Hf Hf O Hf Hf O O O O O O O O Hf O O Hf Hf O Hf O Hf Hf O O O Hf O Hf Hf O Hf O Hf O O O O Hf O Hf Hf O Hf O Hf O Hf O O O O O O O O O O O O O O O Hf Hf Hf O O O Ce Ce Ce Ce Dy O O O O O O O O O O O Ce O Ce Dy O O", "tags": "00010000110000011110000101110100111110010010011010111110110100111001111021121221221111122221212221111121122211212212122211121112221211222121211211111111111111111111111", "positions_angstrom": [[8.595, 2.858, 5.02], [7.49, 2.323, 7.33], [4.572, 2.184, 7.615], [4.477, 5.45, 12.094], [8.938, 7.068, 8.272], [7.246, 3.088, 5.921], [4.482, 1.883, 6.026], [7.182, 4.684, 6.204], [7.487, 3.533, 11.672], [5.348, 10.318, 8.677], [0.291, 10.341, 7.685], [3.583, 8.041, 5.568], [9.866, 8.601, 5.979], [5.073, 6.066, 6.132], [10.054, 2.414, 5.622], [10.035, 4.6, 11.284], [7.426, 4.586, 18.233], [4.995, 1.399, 8.988], [3.58, 0.938, 9.77], [5.875, 2.416, 5.342], [7.478, 7.368, 6.17], [3.532, 6.531, 6.172], [8.811, 2.454, 8.252], [5.37, 6.191, 13.246], [6.568, 6.095, 6.707], [8.694, 3.675, 9.257], [3.532, 9.009, 10.485], [1.58, 2.841, 13.026], [2.935, 6.519, 7.693], [3.343, 4.827, 9.79], [10.207, 0.818, 5.284], [3.209, 9.513, 6.156], [2.655, 3.445, 11.956], [9.933, 8.694, 11.436], [0.399, 9.576, 12.362], [2.355, 1.491, 13.524], [9.016, 1.144, 9.154], [2.65, 5.409, 5.359], [6.499, 6.269, 8.328], [6.014, 2.107, 10.018], [4.184, 0.282, 5.78], [2.167, 3.931, 5.9], [0.948, 5.738, 9.323], [8.343, 9.506, 7.797], [10.048, 2.59, 7.232], [7.644, 6.849, 9.312], [6.608, 6.992, 12.562], [9.527, 10.202, 8.694], [7.94, 5.78, 10.447], [0.786, 3.398, 5.196], [3.149, 4.895, 11.412], [0.124, 4.57, 15.236], [9.932, 9.349, 9.965], [7.087, 8.118, 10.156], [0.518, 5.827, 10.893], [2.064, 4.099, 7.534], [3.826, 9.808, 9.16], [3.907, 10.206, 14.5], [1.741, 9.798, 5.56], [8.533, 4.325, 10.722], [8.673, 8.107, 7.003], [3.147, 9.31, 7.758], [10.246, 7.161, 11.253], [4.493, 7.298, 14.058], [6.923, 8.395, 11.779], [3.262, 2.797, 5.495], [2.335, 5.307, 8.605], [8.476, 8.85, 12.194], [5.846, 9.496, 12.178], [6.727, 2.065, 11.528], [5.905, 9.793, 16.395], [0.245, 10.005, 6.095], [4.039, 2.714, 23.913], [5.222, 2.749, 20.292], [10.14, 4.531, 18.389], [1.598, 2.713, 23.974], [9.009, 0.901, 19.836], [2.747, 4.462, 23.548], [9.247, 7.962, 21.959], [1.294, 9.6, 18.507], [0.159, 6.212, 22.449], [9.288, 9.717, 23.909], [4.892, 6.192, 20.134], [10.411, 6.281, 20.23], [2.295, 9.546, 16.62], [5.17, 9.712, 20.257], [5.149, 1.021, 18.373], [9.287, 2.717, 23.912], [6.846, 2.714, 23.966], [2.746, 0.962, 23.547], [6.527, 0.965, 22.148], [1.884, 2.689, 16.523], [7.993, 4.464, 23.54], [3.903, 4.301, 19.834], [1.598, 9.711, 23.972], [0.16, 2.714, 22.443], [9.25, 0.971, 21.956], [6.432, 2.672, 18.388], [3.767, 0.974, 19.839], [2.341, 4.827, 18.644], [7.807, 6.288, 20.062], [2.685, 2.703, 20.147], [2.746, 7.961, 23.549], [2.644, 9.726, 20.073], [0.83, 6.22, 18.255], [5.409, 6.215, 22.439], [6.523, 4.465, 22.15], [7.994, 7.963, 23.541], [7.563, 8.06, 18.316], [2.314, 0.856, 15.503], [3.999, 0.965, 21.962], [10.421, 9.684, 20.273], [6.847, 6.215, 23.965], [4.04, 9.717, 23.919], [9.022, 8.032, 19.81], [3.998, 7.968, 21.962], [3.839, 8.086, 19.884], [7.996, 0.965, 23.539], [1.275, 0.963, 22.158], [0.162, 9.712, 22.442], [0.999, 5.46, 16.31], [8.844, 4.519, 19.868], [7.705, 0.884, 18.115], [5.409, 2.714, 22.44], [4.998, 8.092, 18.239], [5.87, 4.992, 14.238], [10.337, 2.657, 20.329], [1.273, 4.465, 22.162], [1.6, 6.212, 23.98], [4.042, 6.215, 23.916], [7.851, 9.765, 20.072], [6.848, 9.715, 23.967], [2.243, 7.616, 18.796], [10.301, 0.76, 18.215], [9.244, 4.47, 21.957], [3.996, 4.468, 21.959], [9.288, 6.214, 23.921], [7.869, 2.685, 19.878], [1.275, 7.959, 22.16], [6.392, 9.778, 18.461], [5.408, 9.715, 22.444], [6.424, 6.408, 18.467], [2.358, 0.918, 18.358], [6.525, 7.965, 22.15], [4.128, 2.185, 15.588], [4.26, 8.351, 15.872], [9.553, 0.628, 13.077], [1.126, 2.751, 18.539], [7.565, 4.812, 15.608], [9.086, 1.374, 16.355], [1.331, 3.996, 14.22], [7.952, 0.727, 14.618], [3.638, 6.264, 16.46], [7.96, 1.046, 11.71], [10.308, 8.039, 18.169], [5.544, 1.737, 12.614], [0.304, 0.672, 15.148], [9.41, 5.465, 14.644], [6.926, 2.685, 16.342], [6.547, 6.391, 16.487], [9.722, 3.381, 15.928], [3.356, 4.354, 16.176], [0.128, 2.376, 12.53], [5.798, 1.088, 14.923], [3.949, 10.474, 12.139], [4.863, 4.082, 18.062], [1.884, 5.856, 11.752]]}, "structure_after_r2SCAN": {"cell_angstrom": [10.5, 10.5, 29.0], "elements": "O O O O O Si Si O O O O O O O Si O O Si O O O Si Si Si Si O O Si O O O Si O Si O O O O O O O Si O O O Si O Si O O Si Si O O Si O Si O O Si Si O O O Si O Si O O Si O Si O O O O Hf Hf O Hf Hf O O O O O O O O Hf O O Hf Hf O Hf O Hf Hf O O O Hf O Hf Hf O Hf O Hf O O O O Hf O Hf Hf O Hf O Hf O Hf O O O O O O O O O O O O O O O Hf Hf Hf O O O Ce Ce Ce Ce Dy O O O O O O O O O O O Ce O Ce Dy O O", "tags": "00010000110000011110000101110100111110010010011010111110110100111001111021121221221111122221212221111121122211212212122211121112221211222121211211111111111111111111111", "positions_angstrom": [[8.595, 2.858, 5.02], [7.49, 2.323, 7.33], [4.572, 2.184, 7.615], [4.7, 5.46, 11.878], [8.938, 7.068, 8.272], [7.246, 3.088, 5.921], [4.482, 1.883, 6.026], [7.182, 4.684, 6.204], [7.555, 3.51, 11.658], [5.43, 10.297, 8.552], [0.291, 10.341, 7.685], [3.583, 8.041, 5.568], [9.866, 8.601, 5.979], [5.073, 6.066, 6.132], [10.054, 2.414, 5.622], [10.074, 4.556, 11.331], [7.804, 4.562, 17.939], [5.084, 1.365, 8.933], [3.72, 0.869, 9.778], [5.875, 2.416, 5.342], [7.478, 7.368, 6.17], [3.532, 6.531, 6.172], [8.811, 2.454, 8.252], [5.48, 6.107, 13.14], [6.568, 6.095, 6.707], [8.731, 3.687, 9.245], [3.778, 8.935, 10.443], [1.944, 2.753, 12.836], [2.935, 6.519, 7.693], [3.447, 4.844, 9.68], [10.207, 0.818, 5.284], [3.209, 9.513, 6.156], [3.042, 3.363, 11.806], [10.074, 8.626, 11.402], [0.625, 9.479, 12.265], [2.725, 1.446, 13.404], [9.019, 1.143, 9.154], [2.65, 5.409, 5.359], [6.499, 6.269, 8.328], [6.165, 2.035, 9.937], [4.184, 0.282, 5.78], [2.167, 3.931, 5.9], [0.961, 5.672, 9.352], [8.343, 9.506, 7.797], [10.048, 2.59, 7.232], [7.654, 6.838, 9.312], [6.806, 6.918, 12.658], [9.527, 10.202, 8.694], [7.991, 5.774, 10.447], [0.786, 3.398, 5.196], [3.342, 4.863, 11.287], [0.491, 4.601, 14.954], [9.945, 9.336, 9.964], [7.136, 8.087, 10.221], [0.612, 5.734, 10.933], [2.064, 4.099, 7.534], [3.945, 9.761, 9.109], [4.194, 10.142, 14.406], [1.741, 9.798, 5.56], [8.593, 4.325, 10.708], [8.673, 8.107, 7.003], [3.147, 9.31, 7.758], [10.386, 7.098, 11.259], [4.491, 7.154, 13.884], [7.096, 8.336, 11.852], [3.262, 2.797, 5.495], [2.335, 5.307, 8.605], [8.653, 8.786, 12.22], [6.049, 9.436, 12.341], [6.874, 2.01, 11.439], [6.27, 9.691, 16.114], [0.245, 10.005, 6.095], [4.456, 2.689, 23.597], [5.647, 2.723, 19.97], [10.532, 4.525, 18.065], [2.014, 2.688, 23.657], [9.42, 0.886, 19.54], [3.163, 4.437, 23.232], [9.664, 7.937, 21.643], [1.672, 9.583, 18.243], [0.575, 6.187, 22.133], [9.704, 9.692, 23.593], [5.313, 6.162, 19.82], [10.808, 6.257, 19.923], [2.589, 9.418, 16.362], [5.582, 9.689, 19.948], [5.58, 0.979, 18.046], [9.704, 2.692, 23.596], [7.262, 2.689, 23.65], [3.162, 0.937, 23.231], [6.943, 0.94, 21.832], [2.288, 2.796, 16.238], [8.409, 4.439, 23.224], [4.311, 4.282, 19.52], [2.014, 9.686, 23.656], [0.577, 2.689, 22.127], [9.666, 0.946, 21.639], [6.837, 2.646, 18.084], [4.188, 0.951, 19.488], [2.692, 4.845, 18.491], [8.204, 6.272, 19.757], [3.113, 2.648, 19.802], [3.163, 7.936, 23.233], [3.059, 9.743, 19.753], [1.256, 6.204, 17.939], [5.825, 6.19, 22.123], [6.939, 4.44, 21.833], [8.41, 7.938, 23.225], [7.987, 8.026, 17.989], [2.694, 0.851, 15.416], [4.416, 0.94, 21.645], [10.832, 9.659, 19.978], [7.263, 6.19, 23.649], [4.456, 9.692, 23.603], [9.434, 7.996, 19.501], [4.414, 7.943, 21.646], [4.243, 8.068, 19.586], [8.412, 0.94, 23.223], [1.691, 0.938, 21.841], [0.578, 9.687, 22.126], [1.368, 5.507, 15.997], [9.255, 4.505, 19.555], [8.108, 0.855, 17.821], [5.825, 2.689, 22.124], [5.416, 8.062, 17.963], [5.854, 4.878, 14.165], [10.746, 2.65, 20.022], [1.689, 4.44, 21.846], [2.016, 6.187, 23.664], [4.459, 6.19, 23.6], [8.268, 9.732, 19.764], [7.264, 9.69, 23.651], [2.643, 7.62, 18.524], [10.729, 0.774, 17.951], [9.661, 4.445, 21.64], [4.412, 4.443, 21.643], [9.704, 6.188, 23.604], [8.288, 2.661, 19.559], [1.691, 7.934, 21.844], [6.814, 9.736, 18.169], [5.825, 9.69, 22.127], [6.834, 6.395, 18.162], [2.821, 0.883, 17.9], [6.941, 7.94, 21.834], [4.542, 2.127, 15.415], [4.467, 8.269, 15.69], [9.879, 0.621, 12.892], [1.545, 2.777, 18.239], [7.921, 4.768, 15.272], [9.482, 1.42, 16.123], [1.652, 3.954, 13.954], [8.353, 0.633, 14.482], [4.027, 6.203, 16.395], [8.136, 1.042, 11.674], [10.714, 8.021, 17.88], [5.697, 1.646, 12.508], [0.702, 0.725, 14.977], [9.756, 5.474, 14.336], [7.324, 2.677, 16.03], [6.944, 6.339, 16.169], [10.054, 3.432, 15.63], [3.923, 4.308, 15.755], [0.542, 2.271, 12.236], [6.178, 0.904, 14.702], [4.128, 10.406, 12.072], [5.221, 4.004, 17.73], [2.02, 5.708, 11.729]]}, "notes_on_the_results": {"known_limit": "Where our DFT code holds a lanthanide's 4f shell in the core, it uses pslibrary's PAW files with an added f projector. That projector was set by agreement with VASP, so a repeat in VASP isn't wholly independent. "}, "run_times": ["melt and quench of 2 cells with the learned potential PET-MAD, 64 runs (167 atoms): 2,269 to 6,037 s each on 4 vCPUs (AMD EPYC, Intel Xeon).", "r²SCAN relaxation in our DFT code, 127 runs (167 atoms): 453 to 4,989 s each on 16 vCPUs (AMD EPYC, Intel Xeon).", "HSE06 single point in our DFT code, 4 runs (167 atoms): 740 to 1,771 s each on 16 vCPUs (Intel Xeon).", "r²SCAN relaxation in our DFT code, with no result as it passed its time limit: 21,604 s on 16 vCPUs (Intel Xeon)."]}